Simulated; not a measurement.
{"formula": "Cu3TeS3Br", "space_group": "R3m", "property": "band gap", "method": {"name": "HSE06, without phonons or spin–orbit coupling, but for the values that name the coupling", "program": "dft", "known_error": "In our tests on 80 compounds of Cu or Ag, HSE06 missed the measured gap by 0.35 eV on average, and was usually too narrow."}, "notes": ["HSE06's band edges were sought on its k-mesh, at points where the ground state's bands lie at or near their edges, and where its own levels pointed to a narrower gap. So a place that symmetry doesn't fix is usually taken from those bands, and is only rough.", "The change that spin–orbit coupling makes to the gap is from HSE06 made self-consistent with it.", "Coordinates of k are in the reciprocal axes of the conventional cell.", "The remaining notes are on the crystal's structure and ground state.", "r²SCAN binds monovalent Cu in halides too weakly against divalent Cu and the metal, by 0.3 to 0.5 eV for each Cu atom in our tests against measurement. So it makes the real CuCl, CuBr and CuI unstable, and halides with less Cu too stable."], "structure": {"cell": {"a": 7.41, "c": 10.409}, "sites": [["Cu", "9b", 0.1324, 0.8676, 0], ["Te", "3a", 0, 0, 0.6624], ["S", "9b", 0.1643, 0.8357, 0.7773], ["Br", "3a", 0, 0, 0.343]], "relaxed_in": "r²SCAN", "starting_structure": "a calculated one from the Alexandria database"}, "values": {"band_gap_eV": 1.95, "gap_type": "indirect", "valence_top_at": "Γ", "conduction_bottom_at": "near k = (0.18, 0.01, 0.12)", "least_direct_gap_eV": 2.0, "least_direct_gap_at": "Γ", "band_gap_with_spin_orbit_eV": 1.75, "gap_type_with_spin_orbit": "direct, or nearly so", "least_direct_gap_with_spin_orbit_eV": 1.75}, "ground_state": {"method": "r²SCAN", "program": "dft", "energy_above_hull_meV_per_atom": 53, "band_gap_eV": 1.07, "band_gap_with_spin_orbit_eV": 0.92, "magnetic_order": "none"}, "notes_on_the_results": {"notes": ["At their nearest, the two edges' k-points lie 0.20 Å⁻¹ apart."]}, "run_times": {"this_property": ["HSE06 single point with band energies, 2 runs (8 atoms): 20 s (108 k-points, bands at 5 k-points) and 21 s (3×3×3 k-mesh, bands at 2 k-points) on 16 vCPUs.", "HSE06+SOC single point with band energies (8 atoms, 3×3×3 k-mesh, bands at 2 k-points): 4.0 min on 16 vCPUs (Intel Xeon).", "Together these used 74 vCPU-minutes."]}}